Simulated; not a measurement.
{"material": "amorphous As₈Se₆₄Te₂₈", "family": "selector and phase-change alloys", "design": {"base": "Se", "second": "Te", "second_percent": 28, "third": "As", "third_percent": 8, "fourth": null, "fourth_percent": 0}, "nominal_atomic_percent": {"As": 8.0, "Se": 64.0, "Te": 28.0}, "method": "One cell of this glass. A learned potential (a NEP) made a melt of about 100 atoms at 1400 K. The DFT code then cooled it on r²SCAN+rVV10's own forces, from 1200 to 300 K at 14 K/ps under 0.3 GPa, at Γ, with large-core PAW datasets, a cutoff of 300 eV, a smearing of 0.15 eV, steps of 10 fs and a loose convergence of the electrons. It then relaxed the atoms and the volume at 0 K, with its usual datasets. One cell's values scatter about the glass's. The load was chosen to bring six trial glasses near their measured densities when a learned potential cooled them. So fast a quench leaves more disorder than a real glass has, and the composition may really crystallise or unmix. The DFT code calculated the cells in r²SCAN+rVV10 at Γ, without spin. A cell counts as relaxed if no force is over 0.15 eV/Å. A learned potential proposes how the ions follow a strain or a field, and directions in which it slides are pinned. That can leave one cell's modulus a fifth too high. The moduli are Voigt's averages, an upper bound. Neighbours are counted within 0.4 Å of the sum of their covalent radii but not across four-membered rings, and their means are over the atoms. The mean bond length averages each kind of bond's median. The formation energy is from the elements' crystals, in the same build and at the same cutoff but on their own k-meshes, with no correction. The electrons' responses are plain r²SCAN's. ε∞ and the Born charges are by perturbation theory, on a shifted 2×2×2 mesh. The spectrum is the DFT code's, of independent electrons on a 2×2×2 mesh, with the empty bands raised by HSE06's shift. Tauc's line is fitted where α is 100,000 to 400,000 per cm. The index is at 1550 nm, from that spectrum alone. The index leaves out the defects' absorption, below the Tauc gap or under 0.25 eV in r²SCAN. From that cut up to the foot of the range of Tauc's fit, or to 0.2 eV above the cut if that is higher, ε₂ is capped by a curve of Tauc's form, (1 − cut/E)², which is scaled to meet the spectrum there, so that ε₂ falls to zero with no step. That shape is a choice. The cut, and the share of ε₂ that the cap keeps, are the whole glass's. A nearly gapless cell's index can be a fifth from the others'. In plain r²SCAN this cell's gap is 0.71 eV at Γ, but 0.53 eV on the spectrum's mesh, so a gap at Γ overstates its band gap.", "check_against_measurements": "None of these values has been checked against measurements.", "atoms_in_the_cell": {"As": 8, "Se": 64, "Te": 28}, "density_g_per_cm3": 4.781, "youngs_modulus_gpa": null, "mean_coordination": 2.14, "mean_bond_length_angstrom": 2.497, "formation_energy_ev_per_atom": 0.063, "static_dielectric_constant": 15.618, "refractive_index": 3.181, "tauc_gap_ev": 0.97, "bulk_modulus_gpa": null, "shear_modulus_gpa": null, "electronic_dielectric_constant": 10.453, "hse06_gap_between_levels_at_gamma_ev": 1.009, "failures": [], "structure_relaxed_by_dft": {"cubic_cell_side_angstrom": 14.743, "positions_angstrom": {"As": [[10.884, 0.114, 14.135], [12.827, 8.255, 8.023], [9.095, 9.127, 6.094], [10.893, 3.895, 11.01], [6.898, 9.78, 9.389], [9.986, 3.685, 6.432], [0.621, 13.873, 5.889], [1.994, 0.213, 2.823]], "Se": [[4.658, 1.078, 5.287], [9.714, 12.779, 14.14], [1.278, 11.739, 9.937], [5.047, 3.221, 4.495], [8.681, 7.391, 7.727], [6.438, 13.585, 12.229], [4.817, 10.924, 9.861], [13.915, 7.625, 3.624], [13.881, 12.176, 6.806], [11.195, 7.495, 12.878], [6.664, 9.719, 5.893], [8.217, 10.3, 11.344], [6.338, 14.417, 10.097], [4.905, 12.972, 8.763], [2.488, 6.643, 11.649], [6.692, 5.343, 1.62], [7.613, 13.419, 0.363], [11.789, 7.041, 4.533], [12.725, 11.128, 5.063], [4.163, 5.173, 7.635], [14.658, 9.983, 10.715], [7.002, 12.55, 3.231], [4.508, 14.398, 13.404], [10.048, 13.693, 10.764], [2.307, 1.658, 8.21], [13.612, 3.801, 1.246], [6.667, 7.384, 12.241], [8.07, 0.393, 7.325], [0.219, 13.485, 3.557], [12.934, 6.327, 13.838], [10.362, 4.336, 2.176], [1.652, 7.321, 9.436], [5.7, 10.88, 2.2], [1.377, 5.937, 1.16], [0.269, 8.735, 7.119], [1.864, 5.292, 8.276], [12.748, 13.643, 13.139], [12.442, 1.092, 5.745], [10.682, 6.654, 2.477], [4.142, 7.006, 4.107], [8.126, 3.973, 2.943], [7.349, 4.452, 9.126], [10.908, 6.005, 9.826], [6.388, 2.493, 14.423], [4.01, 3.741, 11.017], [5.57, 7.858, 10.196], [13.654, 12.641, 0.328], [13.501, 1.504, 1.491], [9.884, 0.946, 12.086], [1.105, 13.242, 11.732], [9.87, 10.789, 7.584], [4.664, 1.28, 7.613], [2.758, 12.732, 6.205], [13.655, 14.684, 9.292], [9.255, 4.175, 12.704], [0.904, 0.81, 0.747], [12.622, 10.178, 9.494], [4.561, 7.141, 6.494], [1.302, 1.989, 4.362], [11.902, 4.652, 7.427], [11.017, 9.961, 2.07], [1.186, 9.35, 14.145], [10.899, 13.539, 2.764], [6.646, 9.625, 12.962]], "Te": [[6.371, 7.493, 2.94], [14.023, 2.456, 9.566], [0.268, 2.687, 12.093], [8.894, 9.633, 0.634], [2.861, 4.661, 14.193], [0.575, 6.705, 5.542], [3.035, 9.0, 12.401], [12.862, 10.235, 0.323], [10.385, 12.138, 5.313], [6.503, 12.203, 5.775], [8.015, 0.988, 4.89], [2.217, 8.339, 1.516], [13.52, 6.479, 9.878], [13.261, 3.473, 5.445], [2.547, 10.594, 4.899], [3.248, 11.584, 2.439], [7.862, 1.096, 1.234], [9.073, 2.578, 8.802], [10.722, 1.017, 3.748], [2.631, 4.036, 3.778], [12.543, 3.752, 13.373], [2.813, 12.507, 13.504], [2.994, 1.486, 10.679], [11.162, 14.552, 8.674], [9.187, 7.015, 14.425], [8.269, 5.602, 5.943], [3.912, 2.365, 0.55], [6.688, 3.753, 11.506]]}}, "notes_on_the_results": {"why_null": "Values of youngs_modulus_gpa, bulk_modulus_gpa and shear_modulus_gpa that aren't known to be sound are left out."}, "run_times": ["melt and quench on a learned NEP in LAMMPS, and an anneal on PET-MAD-S 1.6, of which only 4 hot melts are used here, 6 runs (100 atoms): 993 to 1,330 s each on 4 vCPUs (AMD EPYC).", "r²SCAN+rVV10 dynamics in the DFT code, for one of a quench's four stages, 16 runs (100 atoms): 171 to 332 s each on one H100.", "r²SCAN+rVV10 relaxation, 4 runs (100 atoms): 336 to 581 s each on 8 vCPUs (Intel Xeon).", "r²SCAN optical spectrum and HSE06 levels in the DFT code, 4 runs (100 atoms): 133 to 342 s each on 16 vCPUs (AMD EPYC, Intel Xeon).", "r²SCAN+rVV10 elastic constants in the DFT code, with the ions' moves proposed by the learned potential PET-MAD-S 1.6, 4 runs (100 atoms): 253 to 561 s each on 16 vCPUs (AMD EPYC, Intel Xeon).", "r²SCAN response to a field in the DFT code, 4 runs (100 atoms): 24 to 31 s each on one H100.", "r²SCAN+rVV10 force constants in the DFT code, along moves proposed by the learned potential PET-MAD-S 1.6, 4 runs (100 atoms): 154 to 215 s each on 16 vCPUs (AMD EPYC)."]}